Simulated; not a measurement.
{"formula": "CuMn5Cl12", "space_group": "C2/m", "property": "a calculation that gave no result", "of": {"calculation": "magnetocrystalline anisotropy", "settings": {"functional": "r2SCAN", "self-consistent": false}}, "method": {"name": "magnetocrystalline anisotropy, for the crystal as relaxed in r²SCAN+U+rVV10 (U = 1.7 eV on Mn)", "program": "dft"}, "notes": ["The remaining notes are on the crystal's structure and ground state.", "r²SCAN binds monovalent Cu in halides too weakly against divalent Cu and the metal, by 0.3 to 0.5 eV for each Cu atom in our tests against measurement. So it makes the real CuCl, CuBr and CuI unstable, and halides with less Cu too stable.", "r²SCAN+U+rVV10 can choose the wrong magnetic order, or give one to a crystal that really has none."], "caution": "The crystal's structure or ground state is in some doubt; see the notes after the results.", "structure": {"cell": {"a": 6.422, "b": 10.849, "c": 11.771, "beta": 80.51}, "sites": [["Cu", "2a", 0, 0, 0], ["Mn", "2d", 0, 0.5, 0.5], ["Mn", "4g", 0, 0.3384, 0], ["Mn", "4h", 0, 0.1667, 0.5], ["Cl", "4i", 0.2043, 0, 0.3798], ["Cl", "4i", 0.389, 0, 0.8734], ["Cl", "8j", 0.117, 0.1557, 0.1126], ["Cl", "8j", 0.2043, 0.3328, 0.3787]], "relaxed_in": "r²SCAN+U+rVV10 (U = 1.7 eV on Mn)", "starting_structure": "a calculated one from the Alexandria database"}, "ground_state": {"method": "r²SCAN+U+rVV10", "program": "dft", "energy_above_hull_meV_per_atom": 14, "magnetic_order": "ferrimagnetic", "kind_of_order_is_decided_in_this_method": false}, "notes_on_the_results": {"notes": ["The anisotropy is not settled, since the spins' response to spin–orbit coupling comes out unstable. An unstable response may be the method's fault, or the calculated collinear order may be no minimum.", "The remaining notes are on the crystal's structure and ground state.", "The magnetic order is undecided, since the lowest states are too close to rank with confidence.", "The gap depends on the order: in r²SCAN+U+rVV10 and on the same k-points, another state, with opposed spins and no net moment, has a gap that is 0.06 eV wider.", "The crystal has moments on Cu, which has no U, and in our tests on such compounds the gap in r²SCAN+U+rVV10 was typically a third of HSE06's."]}, "run_times": {"this_calculation": ["r²SCAN single point with force-theorem magnetic anisotropy, stopped by an error, 3 runs (18 atoms, 45 k-points, spin-polarised): 27 s to 2.4 min each on 16 vCPUs (AMD EPYC), summing to 3.4 min."]}}